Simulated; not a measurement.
{"material": "amorphous SiO₂/largely crystalline HfO₂ with an oxide layer of 50% Sr and 50% V", "family": "dipole layers between amorphous silica and largely crystalline hafnia", "design": {"dopant": "V", "codopant": "Sr", "share": 50}, "added_cations_1e14_per_cm2": {"Sr": 3.63, "V": 3.63}, "method": "Learned potentials made this structure. NEP89 quenched the two films, and PET-MAD relaxed them, and then, with every mass set to 25 u, melted the middle of the stack at 5000 K, held it at 3200 K for 4.5 ps, cooled it to 1400 K in 9 ps and then to 100 K, and relaxed it. r²SCAN at 500 eV (PAW, Γ point, dipole correction) then relaxed it for up to 12 steps, towards 0.12 eV/Å. Atoms tagged 0 stayed where the potentials put them, and those tagged 2 moved as one body. The undoped stacks' and crystalline oxides' values were calculated beforehand in the DFT code, with the same PAW files. A threshold shift is the vacuum step of a blank, which is the same stack with a layer of HfO₂, less this stack's.", "check_against_measurements": "This method missed its check: for six elements, differences between mean shifts were 0.32 V off, where 0.25 was allowed and predicting no change gives 0.44. That supports a large change's direction, and not its size. The other quantities are unchecked. Measured with Sr alone, in other stacks: the most negative of five caps of unknown dose (Kirsch et al., Applied Physics Letters, 2008), whose shifts were 0.25 to 0.6 V in size (Sivasubramani et al., VLSI Symposium 2007). No measured shift was compared for V.", "limits": "There is no silicon channel, gate metal or fixed charge, and the layer was put at the interface by hand. The potentials have no explicit long-range electrostatics. PET-MAD's energies favour large dipoles more than r²SCAN's do, so it probably exaggerates differences between layers. The slab's free faces can set its gap. The melt's height is fixed by an assumed volume for each oxide, which the added thickness mostly repeats.", "note": "This is one small glass. Its step scatters from glass to glass by 0.6 to 1.2 V, depending on the layer, so only the mean of many is a prediction. A state's shares are as the DFT code divides it among the atoms, and another division would give other shares.", "zero_of_the_shifts": "The blank only adds HfO₂ to HfO₂, which should shift nothing, yet its vacuum step lies 0.26 ± 0.05 V from that of the stack with no layer, for an unknown cause. So the zero of these shifts is unsure by about that much, and those from the blank were mostly more negative than the measured ones.", "threshold_shift_of_all_cells_V": {"mean": -0.648, "standard_error": 0.08, "cells": 126, "mean_from_the_stack_with_no_layer": -0.387}, "r2SCAN": {"vacuum_step_hafnia_less_silica_eV": -1.258, "slab_gap_eV": 1.898, "highest_filled_state_shares": {"Si": 0.04, "O": 0.95, "Hf": 0.0, "V": 0.0, "Sr": 0.02}, "lowest_empty_state_shares": {"Si": 0.0, "O": 0.24, "Hf": 0.03, "V": 0.71, "Sr": 0.01}, "threshold_shift_V": -0.135, "largest_force_left_eV_per_angstrom": 0.059, "dopants": {"Sr": {"effective_coordination_number": 5.27, "oxygen_bond_angstrom": 2.487, "share_of_its_oxygens_on_Si": 0.29, "share_of_its_oxygens_on_Hf": 0.57}, "V": {"effective_coordination_number": 3.87, "oxygen_bond_angstrom": 1.713, "share_of_its_oxygens_on_Si": 0.06, "share_of_its_oxygens_on_Hf": 0.75}}, "Si_O_Si_bridges": 46, "oxygens_on_one_Si": 4, "O_O_bonds": 0}, "structure_from_the_learned_potentials": {"cell_angstrom": [10.5, 10.5, 30.0], "elements": "Si O O O O O O O O O Si Si O Si O O O O O Si O O Si Si Si O O Si O O O O O Si Si Si Si O O O Si O Si O O Si O Si O O O O O O O Si Si O O Si O Si Si O O Si O O O O O Si Hf Hf O Hf Hf O O O Hf O Hf O O O O O O O O O O O Hf Hf O O O O O O O O O O O Hf O O O Hf O Hf Hf O Hf O O Hf O Hf Hf O O Hf O O Hf O O Hf Hf O Hf O O O Hf O Hf O O Hf O O V O Sr O O Sr O O V Sr O O O O O O Sr O V V", "tags": "0100100000001111101000011001101000111101010101101010101100100110000111101112121222122222222111221122211212211212121112121222111221112121111212211111111111111111111111", "positions_angstrom": [[1.001, 0.464, 6.495], [0.732, 9.156, 10.169], [0.733, 9.462, 5.868], [10.414, 1.648, 6.154], [4.455, 9.985, 10.457], [9.079, 9.995, 8.832], [3.467, 5.588, 7.707], [7.79, 6.24, 5.507], [2.524, 7.428, 5.882], [0.857, 7.606, 7.82], [3.625, 1.691, 6.959], [9.263, 5.832, 6.09], [1.368, 4.813, 15.956], [3.576, 10.122, 11.796], [5.909, 2.237, 12.315], [7.949, 3.646, 12.521], [6.777, 6.054, 12.014], [1.061, 4.887, 8.057], [0.381, 10.164, 12.554], [0.24, 6.236, 8.45], [2.949, 3.075, 7.446], [9.174, 3.035, 8.187], [0.988, 7.881, 6.218], [8.007, 5.02, 11.667], [2.894, 4.819, 11.462], [4.939, 6.402, 5.559], [7.831, 2.153, 6.129], [0.852, 1.149, 11.91], [0.198, 6.32, 10.051], [4.55, 7.909, 7.639], [4.681, 2.034, 10.096], [6.599, 3.22, 8.187], [0.977, 0.293, 8.101], [2.572, 4.368, 8.32], [7.523, 2.144, 11.94], [0.05, 10.411, 9.36], [0.237, 6.176, 11.645], [7.578, 9.138, 10.697], [10.41, 6.859, 5.497], [3.945, 6.052, 11.685], [3.802, 6.824, 6.674], [7.782, 2.236, 10.343], [9.294, 2.764, 6.563], [8.13, 4.742, 10.055], [5.089, 1.95, 6.291], [5.447, 5.934, 11.062], [2.753, 4.334, 9.923], [7.906, 3.385, 9.164], [0.56, 2.358, 12.846], [3.947, 0.714, 8.192], [4.617, 10.22, 13.046], [9.305, 6.053, 7.714], [0.15, 1.154, 10.425], [6.349, 5.993, 7.669], [1.478, 5.236, 12.096], [4.893, 2.997, 11.333], [7.565, 9.588, 9.163], [6.233, 4.165, 5.732], [0.342, 7.637, 12.326], [6.339, 5.727, 6.062], [6.504, 0.295, 8.937], [4.98, 0.601, 9.402], [1.073, 8.936, 11.731], [2.498, 0.951, 6.047], [7.126, 8.416, 8.144], [6.422, 2.822, 6.6], [9.533, 4.225, 5.838], [9.337, 5.702, 12.234], [5.565, 7.008, 9.902], [3.572, 3.508, 12.188], [8.146, 1.054, 12.88], [5.906, 7.376, 8.374], [8.843, 5.209, 19.762], [8.302, 1.952, 20.662], [0.145, 5.437, 18.435], [8.81, 7.129, 24.074], [5.35, 9.596, 20.029], [1.807, 8.383, 22.49], [3.431, 9.896, 20.723], [1.81, 0.409, 22.684], [3.559, 9.796, 22.973], [5.309, 8.384, 22.492], [3.93, 7.082, 18.253], [0.063, 5.979, 24.497], [3.559, 3.172, 24.445], [8.81, 5.657, 22.688], [0.06, 8.419, 24.446], [5.308, 3.133, 22.488], [7.056, 3.171, 24.444], [7.059, 8.422, 24.449], [3.561, 0.732, 24.498], [1.698, 3.221, 18.741], [3.505, 4.347, 20.805], [8.596, 7.036, 20.212], [3.56, 4.544, 22.973], [0.06, 9.794, 22.976], [0.714, 1.34, 16.446], [1.475, 0.205, 18.704], [0.06, 3.171, 24.442], [7.059, 0.732, 24.503], [1.81, 3.134, 22.488], [7.19, 9.757, 20.851], [8.131, 8.946, 15.516], [3.56, 5.982, 24.5], [8.054, 8.959, 18.11], [8.809, 8.384, 22.492], [5.312, 0.408, 22.684], [1.822, 10.193, 16.78], [4.09, 2.27, 19.18], [5.308, 5.658, 22.685], [3.508, 2.866, 16.562], [7.059, 9.794, 22.978], [9.009, 3.12, 19.226], [1.811, 7.129, 24.072], [6.929, 10.042, 16.772], [3.144, 0.358, 15.356], [9.817, 1.769, 17.816], [8.809, 0.407, 22.689], [7.876, 5.581, 17.973], [5.31, 1.879, 24.072], [9.22, 0.656, 19.497], [8.809, 1.88, 24.073], [5.309, 7.129, 24.074], [7.058, 5.983, 24.498], [7.187, 4.341, 20.792], [9.473, 8.15, 16.784], [3.085, 5.219, 18.177], [0.06, 0.732, 24.499], [1.811, 1.881, 24.071], [0.504, 9.035, 15.981], [0.157, 9.607, 20.922], [1.655, 8.919, 19.761], [7.058, 4.545, 22.973], [0.059, 4.712, 20.865], [0.061, 4.545, 22.972], [5.956, 0.972, 15.325], [5.456, 4.276, 18.446], [2.826, 8.657, 17.837], [8.92, 8.935, 20.015], [1.812, 5.659, 22.682], [1.772, 5.131, 19.885], [3.556, 8.423, 24.443], [8.809, 3.133, 22.49], [5.372, 3.451, 20.321], [5.254, 9.072, 15.578], [5.155, 7.717, 19.588], [10.443, 5.008, 16.723], [8.246, 1.086, 16.883], [7.904, 2.578, 14.921], [9.646, 6.33, 15.963], [2.508, 0.86, 11.75], [1.872, 2.734, 14.721], [0.003, 8.365, 18.655], [6.58, 4.356, 15.86], [4.727, 10.424, 14.803], [2.168, 1.617, 20.521], [5.377, 6.574, 16.928], [2.659, 8.792, 11.984], [6.424, 1.759, 20.326], [2.38, 7.009, 19.855], [5.552, 10.203, 18.213], [5.523, 4.347, 10.663], [8.365, 9.171, 12.87], [9.599, 3.501, 16.562], [3.339, 3.404, 18.065], [6.376, 5.2, 17.241]]}, "structure_after_r2SCAN": {"cell_angstrom": [10.5, 10.5, 30.0], "elements": "Si O O O O O O O O O Si Si O Si O O O O O Si O O Si Si Si O O Si O O O O O Si Si Si Si O O O Si O Si O O Si O Si O O O O O O O Si Si O O Si O Si Si O O Si O O O O O Si Hf Hf O Hf Hf O O O Hf O Hf O O O O O O O O O O O Hf Hf O O O O O O O O O O O Hf O O O Hf O Hf Hf O Hf O O Hf O Hf Hf O O Hf O O Hf O O Hf Hf O Hf O O O Hf O Hf O O Hf O O V O Sr O O Sr O O V Sr O O O O O O Sr O V V", "tags": "0100100000001111101000011001101000111101010101101010101100100110000111101112121222122222222111221122211212211212121112121222111221112121111212211111111111111111111111", "positions_angstrom": [[1.001, 0.464, 6.495], [0.734, 9.155, 10.178], [0.733, 9.462, 5.868], [10.414, 1.648, 6.154], [4.431, 9.979, 10.431], [9.079, 9.995, 8.832], [3.467, 5.588, 7.707], [7.79, 6.24, 5.507], [2.524, 7.428, 5.882], [0.857, 7.606, 7.82], [3.625, 1.691, 6.959], [9.263, 5.832, 6.09], [1.496, 4.97, 15.786], [3.603, 10.117, 11.802], [5.914, 2.232, 12.302], [7.957, 3.649, 12.494], [6.788, 6.048, 12.007], [1.061, 4.887, 8.057], [0.4, 10.161, 12.562], [0.24, 6.236, 8.45], [2.949, 3.075, 7.446], [9.174, 3.035, 8.187], [0.988, 7.881, 6.218], [8.02, 5.026, 11.654], [2.913, 4.831, 11.446], [4.939, 6.402, 5.559], [7.831, 2.153, 6.129], [0.869, 1.148, 11.939], [0.209, 6.327, 10.051], [4.55, 7.909, 7.639], [4.68, 2.032, 10.09], [6.599, 3.22, 8.187], [0.977, 0.293, 8.101], [2.572, 4.368, 8.32], [7.524, 2.147, 11.922], [0.053, 10.412, 9.368], [0.254, 6.175, 11.642], [7.564, 9.127, 10.687], [10.41, 6.859, 5.497], [3.959, 6.058, 11.686], [3.802, 6.824, 6.674], [7.776, 2.236, 10.327], [9.294, 2.764, 6.563], [8.131, 4.748, 10.044], [5.089, 1.95, 6.291], [5.461, 5.934, 11.058], [2.767, 4.33, 9.919], [7.906, 3.385, 9.164], [0.563, 2.362, 12.87], [3.947, 0.714, 8.192], [4.717, 10.182, 12.99], [9.305, 6.053, 7.714], [0.186, 1.149, 10.441], [6.349, 5.993, 7.669], [1.495, 5.228, 12.093], [4.904, 2.995, 11.321], [7.565, 9.588, 9.163], [6.233, 4.165, 5.732], [0.37, 7.628, 12.329], [6.339, 5.727, 6.062], [6.504, 0.295, 8.937], [4.98, 0.598, 9.397], [1.09, 8.937, 11.738], [2.498, 0.951, 6.047], [7.126, 8.416, 8.144], [6.422, 2.822, 6.6], [9.533, 4.225, 5.838], [9.358, 5.691, 12.228], [5.572, 7.007, 9.901], [3.587, 3.519, 12.185], [8.203, 1.059, 12.818], [5.906, 7.376, 8.374], [9.03, 5.279, 19.645], [8.458, 1.989, 20.544], [0.32, 5.61, 18.304], [8.976, 7.253, 23.922], [5.5, 9.853, 19.874], [1.972, 8.507, 22.337], [3.549, 10.099, 20.533], [1.975, 0.532, 22.532], [3.724, 9.919, 22.821], [5.474, 8.507, 22.339], [4.085, 7.323, 18.045], [0.228, 6.103, 24.345], [3.724, 3.296, 24.292], [8.975, 5.78, 22.535], [0.225, 8.543, 24.294], [5.473, 3.256, 22.336], [7.22, 3.295, 24.291], [7.224, 8.545, 24.297], [3.726, 0.856, 24.346], [1.912, 3.44, 18.622], [3.688, 4.507, 20.652], [8.737, 7.111, 20.034], [3.725, 4.668, 22.821], [0.225, 9.918, 22.823], [0.876, 1.548, 16.173], [1.4, 0.475, 18.453], [0.225, 3.294, 24.29], [7.224, 0.856, 24.35], [1.975, 3.258, 22.336], [7.345, 9.857, 20.709], [8.274, 9.055, 15.382], [3.725, 6.105, 24.348], [8.204, 9.02, 17.97], [8.974, 8.507, 22.339], [5.476, 0.532, 22.531], [1.945, 10.416, 16.546], [4.213, 2.363, 19.085], [5.474, 5.782, 22.532], [3.67, 3.021, 16.461], [7.224, 9.918, 22.825], [9.333, 3.157, 19.208], [1.976, 7.252, 23.919], [7.15, 10.187, 16.672], [3.364, 0.574, 15.219], [10.123, 1.82, 17.765], [8.974, 0.531, 22.536], [7.985, 5.5, 17.88], [5.475, 2.003, 23.919], [9.321, 0.694, 19.38], [8.974, 2.003, 23.921], [5.474, 7.253, 23.921], [7.223, 6.106, 24.345], [7.345, 4.424, 20.627], [9.64, 8.279, 16.63], [3.294, 5.423, 18.034], [0.225, 0.855, 24.346], [1.976, 2.005, 23.919], [0.664, 9.189, 15.813], [0.33, 9.725, 20.768], [1.801, 9.104, 19.539], [7.223, 4.669, 22.821], [0.271, 4.881, 20.727], [0.226, 4.668, 22.82], [6.219, 1.053, 15.157], [5.539, 4.283, 18.271], [2.981, 8.951, 17.678], [9.075, 9.018, 19.881], [1.977, 5.782, 22.529], [1.976, 5.319, 19.731], [3.721, 8.546, 24.291], [8.974, 3.257, 22.337], [5.532, 3.531, 20.19], [5.379, 9.206, 15.577], [5.294, 7.981, 19.363], [10.596, 5.14, 16.612], [8.542, 1.149, 16.794], [8.339, 2.614, 14.826], [9.722, 6.436, 15.865], [2.538, 0.867, 11.811], [2.141, 2.938, 14.518], [0.158, 8.5, 18.496], [6.773, 4.348, 15.713], [4.93, 10.536, 14.718], [2.251, 1.783, 20.364], [5.535, 6.607, 16.792], [2.674, 8.797, 11.999], [6.569, 1.83, 20.196], [2.549, 7.229, 19.64], [5.765, 10.455, 18.081], [5.521, 4.348, 10.654], [8.384, 9.185, 12.848], [9.795, 3.619, 16.572], [3.576, 3.584, 17.958], [6.509, 5.208, 17.076]]}, "run_times": ["melt and quench of 2 cells with the learned potential PET-MAD, 64 runs (166 atoms): 2,007 to 5,670 s each on 4 vCPUs (AMD EPYC, Intel Xeon).", "r²SCAN relaxation, 128 runs (166 atoms): 115 to 1,144 s each on 16 vCPUs (AMD EPYC, Intel Xeon).", "HSE06 single point, 4 runs (166 atoms): 723 to 1,045 s each on 16 vCPUs (AMD EPYC, Intel Xeon)."]}